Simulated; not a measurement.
{"formula": "Mg4AgIn3", "space_group": "P4/mmm", "property": "Bader charges", "method": {"name": "r²SCAN, with Bader's analysis of the density", "program": "our DFT code", "known_error": "In our tests on over 100 crystals, our DFT code's and VASP's mean charges of an element differed by 0.01 e in the median, and by about 0.3 e at most, in perchlorates, where our DFT code's match a calculation with all the electrons."}, "notes": ["Sites are numbered by element in the order of the structure's list, and are given only where an element's atoms differ by 0.05 e or more.", "A Bader charge is not an oxidation state: in a salt it's usually smaller, and in an alloy it also counts how the atoms share the space.", "Our own script averages the atoms' charges, and gives any maximum of the density on a bond between two like atoms of a non-metal or metalloid to those atoms.", "Electrons between the atoms, as in an electride, count as an atom's unless the density has a maximum there."], "structure": {"cell": {"a": 3.248, "c": 16.376}, "sites": [["Mg", "2g", 0, 0, 0.1034], ["Mg", "2g", 0, 0, 0.3683], ["Ag", "1c", 0.5, 0.5, 0], ["In", "1d", 0.5, 0.5, 0.5], ["In", "2h", 0.5, 0.5, 0.2362]], "relaxed_in": "r²SCAN", "starting_structure": "a calculated one from the Alexandria database"}, "values": {"mean_charges_e": {"Mg": 1.47, "Ag": -1.81, "In": -1.35}, "charges_of_unlike_sites_e": {"Mg1": 1.51, "Mg2": 1.42, "In1": -1.43, "In2": -1.31}, "mean_basin_volumes_Å3": {"Mg": 7.6, "Ag": 32.3, "In": 36.6}}, "ground_state": {"method": "r²SCAN", "program": "our DFT code", "energy_above_hull_meV_per_atom": 12, "magnetic_order": "none"}, "run_times": {"this_property": ["Our DFT code, r²SCAN single point with Bader charges (8 atoms, 484 k-points): 16 s on 4 vCPUs (AMD EPYC)."]}}